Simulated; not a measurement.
{"formula": "Ag5HgCl12", "space_group": "P-1", "property": "relaxed structure and formation energy", "method": {"name": "r²SCAN+rVV10", "program": "dft", "known_error": "On layered crystals in our tests, it missed measured formation enthalpies by 0.08 eV per atom and volumes by 1.9% on average. Its competing phases and elements may have used any of our builds. Put on one zero, their energies agreed within 0.13 meV per atom in nine of ten, but about one magnetic run in fifty ended in another state."}, "notes": ["The values with spin–orbit coupling rest on a further run, with no atom moved and the spins started along c. All the others leave it out.", "The hull is built from a list of measured and predicted phases of these elements, in the same method. Most of those were relaxed by a learned potential and then loosely by DFT, which in a few left the potential's cell as it was.", "In our tests the cohesive energies of 22 transition metals missed by 0.4 eV per atom on average, and a compound carries its elements' errors in proportion.", "A label such as Ag1 counts that element's sites, in the structure's order.", "The formation energy is relative to fcc Ag, solid Hg and Cl₂ molecules.", "Our list of phases has no other structure of this formula, so none was compared.", "Without a U, the gap in r²SCAN+rVV10 of a compound with moments on an open d shell can be several times too narrow.", "r²SCAN+rVV10 can choose the wrong magnetic order, or give one to a crystal that really has none."], "caution": "Some of these results are doubtful; see the notes after them.", "values": {"formation_energy_eV_per_atom": -0.603, "energy_above_hull_meV_per_atom": 18, "cohesive_energy_eV_per_atom": 2.4, "band_gap_eV": 0.47, "density_g_per_cm3": 4.41, "volume_Å3_per_atom": 24.36, "magnetic_order": "antiferromagnetic", "kind_of_order_is_decided_in_this_method": true, "net_moment_μB_per_formula_unit": 0.0, "formation_energy_with_spin_orbit_eV_per_atom": -0.601, "band_gap_with_spin_orbit_eV": 0.47, "dimensions_of_bonding": 2, "is_polar": false, "nearest_neighbours_Å": {"Ag–Cl": 2.45, "Hg–Cl": 2.58}, "neighbours": {"Ag1, Ag2 and Ag3": "6 Cl (4 at 2.45 to 2.48 and 2 at 3.00 to 3.06 Å) [AgCl₆ octahedron, uneven bonds, angles 85 to 95°]", "Hg": "6 Cl (2 at 2.58, 2 at 2.59 and 2 at 2.96 Å)", "Cl1, Cl4 and Cl5": "3 Ag (2 at 2.46 to 2.48 and 1 at 3.01 to 3.06 Å, the nearest two 94 to 95° apart)", "Cl2": "2 Ag at 2.48 Å (93° apart) and 1 Hg at 2.96 Å", "Cl3 and Cl6": "2 Ag (1 at 2.45 and 1 at 3.00 to 3.01 Å) and 1 Hg at 2.58 to 2.59 Å"}, "shortest_distances_of_other_pairs_Å": {"Ag–Ag": 3.58, "Ag–Hg": 3.62}, "lowest_mixture_of_other_formulas": [{"formula": "Ag3Cl5", "space_group": "C2/m", "share_of_atoms": 0.741, "formation_energy_eV_per_atom": -0.621, "structure_is_by_analogy": true}, {"formula": "HgCl2", "space_group": "Pnma", "share_of_atoms": 0.167, "formation_energy_eV_per_atom": -0.845, "structure_is_from": "the Materials Project"}, {"formula": "Cl2", "space_group": "Cmce", "share_of_atoms": 0.093, "formation_energy_eV_per_atom": -0.207, "structure_is_from": "the Materials Project"}], "energy_above_that_mixture_meV_per_atom": 18}, "structure": {"cell": {"a": 6.473, "b": 6.481, "c": 11.552, "alpha": 84.93, "beta": 80.53, "gamma": 66.55}, "sites": [["Ag", "1a", 0, 0, 0], ["Ag", "2i", 0.1652, 0.6656, 0.5002], ["Ag", "2i", 0.3326, 0.3325, 0.9979], ["Hg", "1f", 0.5, 0, 0.5], ["Cl", "2i", 0.0777, 0.2962, 0.8722], ["Cl", "2i", 0.1692, 0.3715, 0.3758], ["Cl", "2i", 0.1555, 0.9509, 0.6297], ["Cl", "2i", 0.2559, 0.0399, 0.1254], ["Cl", "2i", 0.4098, 0.6333, 0.8763], ["Cl", "2i", 0.4918, 0.6988, 0.3705]], "relaxed_in": "r²SCAN+rVV10", "before_relaxation": {"source": "a calculated one from the Alexandria database", "space_group": "P-1", "cell": {"a": 6.712, "b": 6.713, "c": 12.406, "alpha": 84.42, "beta": 81.01, "gamma": 69.78}, "sites": [["Ag", "1a", 0, 0, 0], ["Ag", "2i", 0.1663, 0.6658, 0.5], ["Ag", "2i", 0.3339, 0.3333, 0.9994], ["Hg", "1f", 0.5, 0, 0.5], ["Cl", "2i", 0.0822, 0.2918, 0.8834], ["Cl", "2i", 0.1592, 0.3796, 0.388], ["Cl", "2i", 0.1711, 0.9358, 0.6202], ["Cl", "2i", 0.2525, 0.0415, 0.1155], ["Cl", "2i", 0.4151, 0.6262, 0.8841], ["Cl", "2i", 0.4781, 0.7118, 0.3796]]}}, "notes_on_the_results": {"notes": ["DFT reaches this structure both by itself and after a learned potential has taken the relaxation's first steps. No distortion of lower symmetry was looked for, except any that an order of spins or orbitals brings, so the crystal may be unstable against one.", "Through their 6 Cl, Ag1 and Ag3 each share edges with 6 Ag. Through its 6 Cl, Ag2 shares edges with 3 Ag and 3 Hg. Through its 6 Cl, Hg shares edges with 6 Ag.", "The strongest bonds, judged by their lengths, form layers, and the shortest contact between those is Cl–Cl at 3.54 Å.", "A non-collinear magnetic order, of which none was calculated, is likely to be lower.", "Whether the band gap is direct is left open, since the calculated cell, of 36 atoms, is nearly 6 copies of a smaller one, whose bands it folds together."]}, "run_times": {"relaxation_and_ground_state": ["The learned potential PET-MAD, first guess at the structure, which DFT may not use (18 atoms): 16 s on 4 vCPUs (AMD EPYC).", "r²SCAN+rVV10 single point, 55 runs: from 4 s (18 atoms, 32 k-points, light settings) to 51 s (18 atoms, 144 k-points, spin-polarised) on 16 vCPUs, summing to 15 min.", "r²SCAN+rVV10 relaxation, 7 runs (spin-polarised): from 15 s (18 atoms, 24 k-points, 2 steps) to 1.8 min (18 atoms, 90 k-points, 7 steps) on 16 vCPUs, summing to 5.2 min.", "r²SCAN+rVV10 single point with band energies, 3 runs (36 atoms, spin-polarised): from 19 s (16 k-points, bands at 13 k-points) to 2.5 min (54 k-points, bands at 102 k-points) on 16 vCPUs, summing to 4.9 min.", "r²SCAN+rVV10+SOC single point with band energies (36 atoms, 16 k-points, bands at 13 k-points): 3.6 min on 16 vCPUs (Intel Xeon).", "Together these used 7.8 vCPU-hours."]}}